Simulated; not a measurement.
{"formula": "K2CrO3(SO4)", "space_group": "P2_1/c", "property": "spin–orbit splittings at the band edges", "method": {"name": "r²SCAN with spin–orbit coupling", "program": "dft", "known_error": "In our tests on 11 semiconductors with no atom heavier than tellurium, r²SCAN's split-off energies were typically 5% under the measured ones (in Carrier and Wei, arXiv:cond-mat/0403409), while its gaps are usually too narrow, and its spin splittings have had only one test against measurement (Sakano et al., arXiv:1205.3005)."}, "notes": ["The bands, and so the gap, were made self-consistent with spin–orbit coupling, with no atom moved.", "The crystal has an inversion, which with time reversal keeps every level twofold, so no band's spins are split.", "Coordinates of k are in the reciprocal axes of the conventional cell.", "The remaining notes are on the crystal's structure and ground state.", "In a chromate or an alkali metal's vanadate, the gap in r²SCAN can be too wide, as four were by 15 to 23% in our tests."], "structure": {"cell": {"a": 7.351, "b": 7.347, "c": 14.634, "beta": 118.11}, "sites": [["K", "4e", 0.0255, 0.1144, 0.1555], ["K", "4e", 0.4523, 0.7207, 0.639], ["Cr", "4e", 0.0972, 0.1656, 0.42], ["S", "4e", 0.4917, 0.7125, 0.8847], ["O", "4e", 0.0321, 0.7039, 0.5435], ["O", "4e", 0.0357, 0.0074, 0.6402], ["O", "4e", 0.163, 0.219, 0.847], ["O", "4e", 0.3289, 0.0886, 0.5318], ["O", "4e", 0.3641, 0.5818, 0.8055], ["O", "4e", 0.3893, 0.7021, 0.4376], ["O", "4e", 0.4084, 0.1571, 0.1525]], "relaxed_in": "r²SCAN", "starting_structure": "a calculated one from the Materials Project"}, "values": {"r²SCAN_gap_without_the_coupling_eV": 2.77, "r²SCAN_gap_with_the_coupling_eV": 2.77, "valence_top_at": "zone-boundary point k = (0.5, 0, 0)", "conduction_bottom_at": "zone-boundary point k = (0.5, 0, 0)", "valence_spin_splitting_meV": 0, "valence_spin_splitting_coefficient_α_eV_Å": 0, "conduction_spin_splitting_meV": 0, "conduction_spin_splitting_coefficient_α_eV_Å": 0}, "ground_state": {"method": "r²SCAN", "program": "dft", "energy_above_hull_meV_per_atom": 0, "magnetic_order": "none"}, "notes_on_the_results": {"notes": ["Without the coupling, neither edge is a threefold level that lies clear of the other bands, so no split-off energy is given."]}, "run_times": {"this_property": ["r²SCAN+SOC single point with band energies (44 atoms, 18 k-points, with a search for the band edges over many further k-points): 36 s on 16 vCPUs (AMD EPYC)."]}}